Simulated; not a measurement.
{"formula": "LaRhPF", "space_group": "P4/nmm", "property": "optical response and colour of a metal", "method": {"name": "r²SCAN", "program": "dft", "known_error": "In our tests on 21 metals, its reflectance near 633 nm missed the measured one by 4 percentage points in the median, but by 19 to 28 in copper, TiN and AuAl₂, and in an earlier test by 38 in VN."}, "notes": ["The spectrum is that of independent particles, without local fields or spin–orbit coupling. The free electrons' damping isn't calculated, but taken as 0.1 eV. The transitions between bands are smeared by 0.1 eV, and their lifetimes, which would smooth peaks and dips, are left out.", "A reflectance is a flat surface's at normal incidence, and the colour is that of its mirror reflection in daylight. They and ε are means over polarisations. The film is free-standing and has that mean ε, and the sunlight is AM1.5G. The sphere is far smaller than the wavelength, and a value for a range is a mean over photon energy. The dip is the lowest clear local minimum from 390 to 750 nm, and its place is only rough.", "r²SCAN misplaces the f levels of La, so the transitions from or to them are unreliable.", "The lowest plasmon is taken as the first energy at which ε₁ rises through zero with an ε₂ under 2, or under 5 if that zero is sharp. The strongest peak of energy loss can lie far higher. Over 8 eV ε₁ often grazes zero, so the plasmon can be many eV wide, and another zero could have counted. Its energy hasn't been tested against measurement."], "structure": {"origin_choice": 2, "cell": {"a": 3.924, "c": 8.767}, "sites": [["La", "2c", 0.25, 0.25, 0.3106], ["Rh", "2a", 0.75, 0.25, 0], ["P", "2c", 0.25, 0.25, 0.8457], ["F", "2b", 0.75, 0.25, 0.5]], "relaxed_in": "r²SCAN", "starting_structure": "a calculated one from the Alexandria database"}, "values": {"unscreened_plasma_energy_of_free_electrons_eV": 1.72, "least_unscreened_plasma_energy_over_polarisations_eV": 0.9, "polarisation_of_plasmon_and_onset": "across c", "lowest_plasmon_eV": 11.87, "interband_onset_eV": null, "reflectance_percent": {"450 nm": 47, "550 nm": 40, "633 nm": 46, "650 nm": 47}, "permittivity_at_633_nm": {"ε1": 6.4, "ε2": 13}, "dip_in_reflectance": {"wavelength_nm": 510, "reflectance_percent": 37}, "interband_ε2": {"0.5 eV": 31, "0.75 eV": 21, "1 eV": 15, "1.25 eV": 8.1, "1.5 eV": 8.9, "2 eV": 12, "3 eV": 11, "5 eV": 5.6}, "colour_CIELAB": {"L*": 70, "a*": 8, "b*": -4, "C*": 9}, "sunlight_absorbed_by_an_opaque_piece_percent": 57, "daylight_through_a_10_nm_film_percent": 34, "width_of_hyperbolic_range_eV": 0.0, "absorption_of_a_small_sphere_in_water_um2_per_um3": {"400 to 700 nm": 14, "700 to 1350 nm": 5.4}, "mean_interband_ε2_from_800_to_2500_nm": 15}, "ground_state": {"method": "r²SCAN", "program": "dft", "energy_above_hull_meV_per_atom": 28, "magnetic_order": "none"}, "notes_on_the_results": {"notes": ["The free electrons' plasma energy is 1.72 eV (2.0 across c and 0.9 along c). The plasmon is given for light polarised across c, where the crystal conducts best. That polarisation's ε₁ first rises through zero at 1.19 eV, but with an ε₂ of 11 that is too damped to count as a plasmon. The lowest zero that is sharp, or has little loss, is the plasmon at 11.87 eV.", "Up to 8 eV, the mean ε₂ of the transitions between bands has local peaks of 15 at 1.8 eV, 18 at 2.7 eV and 7.8 at 3.8 eV. For light polarised across c, the ε₂ of the transitions between bands is already over 1 at 0.3 eV, the lowest energy that is looked at, so no onset is given. A clear window, in which it stays under 1 just above the plasmon, is looked for only where the plasmon lies under 5 eV.", "At 633 nm, depending on the polarisation, it reflects 49% across c and 41% along c, a contrast of 8 points.", "Between 0.5 and 5 eV, a small sphere of it in water absorbs with its most prominent peak at 4.92 eV, where its cross-section for each volume is 70 μm² per μm³ and ε is −0.72 + 3.9i for the polarisation that absorbs most. The sphere's plasmon needs ε₁ near −3.5 and a small ε₂.", "From 3.80 eV to 5.11 eV, ε₁ is negative for one polarisation and positive for another, and that is the widest of several such stretches. But to count as hyperbolic it has to be larger in size than ε₂ in both, and no such range is 0.05 eV wide. Within that stretch it comes nearest at 4.48 eV, where ε is −1.6 + 5.5i across c and 9.3 + 6.9i along c."]}, "run_times": {"this_property": ["r²SCAN single point with independent-particle optics (8 atoms, 432 k-points, 117 bands, k·p interpolation between the k-points): 75 s on 4 vCPUs (AMD EPYC)."]}}